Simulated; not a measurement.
{"formula": "V4AuAl3", "space_group": "Immm", "property": "Bader charges", "method": {"name": "r²SCAN, with Bader's analysis of the density", "program": "our DFT code", "known_error": "In our tests on over 100 crystals, our DFT code's and VASP's mean charges of an element differed by 0.01 e in the median, and by about 0.3 e at most, in perchlorates, where our DFT code's match a calculation with all the electrons."}, "notes": ["Sites are numbered by element in the order of the structure's list, and are given only where an element's atoms differ by 0.05 e or more.", "A Bader charge is not an oxidation state: in a salt it's usually smaller, and in an alloy it also counts how the atoms share the space.", "Our own script averages the atoms' charges, and gives any maximum of the density on a bond between two like atoms of a non-metal or metalloid to those atoms.", "Electrons between the atoms, as in an electride, count as an atom's unless the density has a maximum there.", "The values leave out spin–orbit coupling.", "The remaining notes are on the crystal's structure and ground state.", "r²SCAN can give a metal moments that are too large, or that the real one lacks, and can choose the wrong order."], "caution": "The crystal's structure or ground state is in some doubt; see the notes after the results.", "values": {"mean_charges_e": {"V": 0.22, "Au": -2.25, "Al": 0.46}, "charges_of_unlike_sites_e": {"V1": 0.12, "V2": 0.32, "Al1": 0.18, "Al2": 0.59}, "mean_basin_volumes_Å3": {"V": 13.2, "Au": 25.9, "Al": 12.4}}, "structure": {"cell": {"a": 4.267, "b": 4.468, "c": 12.181}, "sites": [["V", "4i", 0, 0, 0.254], ["V", "4j", 0.5, 0, 0.3652], ["Au", "2a", 0, 0, 0], ["Al", "2c", 0.5, 0.5, 0], ["Al", "4j", 0.5, 0, 0.1337]], "relaxed_in": "r²SCAN", "starting_structure": "a calculated one from the Alexandria database"}, "ground_state": {"method": "r²SCAN", "program": "our DFT code", "energy_above_hull_meV_per_atom": 119, "magnetic_order": "antiferromagnetic"}, "notes_on_the_results": {"notes": ["The remaining notes are on the crystal's structure and ground state.", "In its magnetic order, a distortion shifts atoms by up to 0.02 Å, which is averaged out in the structure that is given."]}, "run_times": {"this_property": ["Our DFT code, r²SCAN single point with Bader charges (16 atoms, 400 k-points, spin-polarised): 58 s on 16 vCPUs (AMD EPYC)."]}}